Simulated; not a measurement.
{"formula": "Na3YBi2Te6", "space_group": "C2/m", "property": "orbital make-up of the electronic states", "method": {"name": "r²SCAN+rVV10, with Löwdin's projections of the states", "program": "our DFT code", "known_error": "In our tests on 61 crystals, our DFT code and VASP agreed within 0.05 eV on a centre and 1 point on a share nine times in ten, but another choice of orbitals often changes a share by 10 to 60% of itself, and typically moves a centre by 0.1 eV, or by 0.3 for an early metal's d and 0.7 for a metal's p."}, "notes": ["Our DFT code projects the states on free atoms' orbitals, made orthogonal by Löwdin's method, and our own script averages over energy, so counts and shares are approximate.", "A shell's centre is the mean energy of the middle 80% of its filled states, over all its element's atoms, and its marks are the means around their 10% and 90% points. Its count includes its share of the bonds, so a formally empty shell has one too.", "Energies are from the valence-band top, and states are counted down to −17 eV. A shell may have gaps between its marks, so its centre is a mean and needn't be a level. Weight in a distant band can pull a mark far out, and the centre too.", "The shares of the highest filled and the lowest empty state are means over any states that are degenerate with them. Those within 0.3 eV can differ, since a flatter band nearby can outweigh that state.", "The rest of the states lies in shells that aren't named, such as most elements' outer s, or in no orbital, as between the atoms. Most metals' empty p shells aren't projected on, so their neighbours' counts and shares take in part of that weight.", "The d shell of Y is wide enough to take in part of the neighbours' states, so its weight in the filled states can be too high.", "These states are calculated without spin–orbit coupling, which would split Bi 6p and Te 5p.", "The remaining notes are on the crystal's structure and ground state.", "Without spin–orbit coupling, the gap in r²SCAN+rVV10 of a compound of Pb, Bi or Po can be far wider than the real one, as it is in PbTe and Bi₂Te₃.", "With spin–orbit coupling a gap in r²SCAN+rVV10 is usually too narrow, so it needn't be nearer the real one than the gap without."], "values": {"filled_shells": {"Y 4d": {"electrons_per_atom": 1.8, "centre_eV": null, "lower_mark_eV": null, "upper_mark_eV": -0.7}, "Bi 6s": {"electrons_per_atom": 2.0, "centre_eV": -10.34, "lower_mark_eV": -12.2, "upper_mark_eV": -3.9}, "Bi 6p": {"electrons_per_atom": 2.5, "centre_eV": null, "lower_mark_eV": null, "upper_mark_eV": -1.7}, "Te 5s": {"electrons_per_atom": 1.8, "centre_eV": -10.12, "lower_mark_eV": -11.3, "upper_mark_eV": -8.2}, "Te 5p": {"electrons_per_atom": 4.7, "centre_eV": -1.63, "lower_mark_eV": -3.4, "upper_mark_eV": -0.5}}, "shares_within_0.3_eV_of_the_valence_band_top_percent": {"Te 5p": 87, "Bi 6s": 8, "Y 4d": 3, "Bi 6p": 1, "the rest": 1}, "shares_within_0.3_eV_of_the_conduction_band_bottom_percent": {"Bi 6p": 53, "Te 5p": 19, "Y 4d": 11, "Te 5s": 5, "the rest": 12}, "shares_of_the_highest_filled_state_percent": {"Te 5p": 88, "Bi 6s": 10, "the rest": 1}, "shares_of_the_lowest_empty_state_percent": {"Bi 6p": 56, "Te 5p": 15, "Y 4d": 8, "Te 5s": 8, "the rest": 13}}, "structure": {"cell": {"a": 7.706, "b": 13.35, "c": 7.884, "beta": 108.99}, "sites": [["Na", "2a", 0, 0, 0], ["Na", "4g", 0, 0.3279, 0], ["Y", "2d", 0, 0.5, 0.5], ["Bi", "4h", 0, 0.1659, 0.5], ["Te", "4i", 0.2504, 0, 0.7399], ["Te", "8j", 0.2436, 0.3352, 0.7374]], "relaxed_in": "r²SCAN+rVV10", "starting_structure": "a calculated one from the Alexandria database"}, "ground_state": {"method": "r²SCAN+rVV10", "program": "our DFT code", "energy_above_hull_meV_per_atom": 5, "magnetic_order": "none"}, "notes_on_the_results": {"notes": ["Part of Y 4d lies far down, among the s bands, which pull its lower mark down to −8.9 eV, and can pull its centre too, which comes out at −2.34 eV, so neither is given as a value.", "Part of Bi 6p lies far down, among the s bands, which pull its lower mark down to −8.7 eV, and can pull its centre too, which comes out at −3.39 eV, so neither is given as a value."]}, "run_times": {"this_property": ["Our DFT code, r²SCAN+rVV10 single point with density of states (12 atoms, 4×4×4 k-mesh, 648-point k-mesh for the density of states): 2.1 min on 16 vCPUs (Intel Xeon)."]}}